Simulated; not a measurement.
{"formula": "FeSb2S4", "space_group": "Pnma", "property": "relaxed structure and ground state", "method": {"name": "r²SCANh", "program": "dft", "in_general": "The crystal is relaxed with density functional theory in a plane-wave PAW code, using r²SCANh, a hybrid of r²SCAN with a tenth of exact exchange, with spin. DFT starts from a learned potential's guess (PET-MAD or PET-OMat) where that lies near the starting structure, and from the starting structure too where the guess goes far. A few collinear magnetic orders are tried wherever a moment survives, and the relaxation keeps the starting symmetry unless such an order lowers it. All this is at 0 K, for perfectly ordered crystals, without zero-point energy, spin–orbit coupling, a Hubbard U or long-range dispersion forces. Here r²SCAN relaxes each crystal first and searches its magnetic orders. r²SCANh then relaxes it again on a coarser k-mesh, and its energy is corrected to the usual mesh by the change that r²SCAN shows between the two. That leaves an error of about 2 meV per atom in an insulator, and up to 20 in a metal. Where both functionals give a crystal no moments and a gap of over 0.15 eV, and r²SCAN shows that the coarser mesh displaces its structure, that is corrected in the same way."}, "caution": "Some of these results are doubtful; see the notes after them.", "structure": {"cell": {"a": 11.672, "b": 3.762, "c": 14.538}, "sites": [["Fe", "4c", 0.1785, 0.25, 0.1643], ["Sb", "4c", 0.0432, 0.25, 0.6219], ["Sb", "4c", 0.3557, 0.25, 0.4427], ["S", "4c", 0.0697, 0.25, 0.3093], ["S", "4c", 0.2033, 0.25, 0.7267], ["S", "4c", 0.271, 0.25, 0.007], ["S", "4c", 0.4504, 0.25, 0.5947]], "relaxed_in": "r²SCANh", "starting_structure": "a measured one from the Crystallography Open Database", "before_relaxation": {"space_group": "Pnma", "cell": {"a": 11.401, "b": 3.758, "c": 14.148}, "sites": [["Fe", "4c", 0.1834, 0.25, 0.1652], ["Sb", "4c", 0.0388, 0.25, 0.6145], ["Sb", "4c", 0.3554, 0.25, 0.4371], ["S", "4c", 0.078, 0.25, 0.3158], ["S", "4c", 0.1955, 0.25, 0.7298], ["S", "4c", 0.2764, 0.25, 0.0055], ["S", "4c", 0.4506, 0.25, 0.5954]]}}, "values": {"volume_Å3_per_atom": 22.8, "density_g_per_cm3": 4.45, "formation_energy_eV_per_atom": -0.401, "band_gap_eV": 1.71, "magnetic_order": "antiferromagnetic", "net_spin_moment_μB_per_formula_unit": 0.0, "largest_atomic_spin_moment_μB": 3.5}, "measured": ["Measured at an unlisted temperature: a = 11.401 Å, b = 3.758 Å and c = 14.148 Å (Lemoine et al., Acta Crystallographica C, 1991; COD 9011372). The relaxed volume is 5.3% larger. In the measured cell, the relaxed fractional coordinates put every atom within 0.14 Å of its measured place."], "notes_on_the_results": {"notes": ["Relaxed FeSb₂S₄: space group Pnma, 28 atoms in the primitive cell, 22.80 Å³ per atom, 4.45 g/cm³", "Neighbours: Fe has 6 S at 2.46 to 2.61 Å [FeS₆ octahedron, angles 84 to 97°]. Sb1 has 5 S (1 at 2.41, 2 at 2.51 and 2 at 3.32 Å) [SbS₃ trigonal pyramid; 1 more S at 3.69 Å]. Sb2 has 5 S (1 at 2.47, 2 at 2.57 and 2 at 2.99 Å). S1 has 1 Fe at 2.46 Å and 2 Sb at 2.51 Å. S2 has 1 Sb at 2.41 Å and 2 Fe at 2.50 Å. S3 has 1 Fe at 2.53 Å and 4 Sb (2 at 2.57 and 2 at 3.32 Å). S4 has 3 Sb (1 at 2.47 and 2 at 2.99 Å) and 2 Fe at 2.61 Å. The shortest Fe–Sb distance is 3.75 Å, Fe–Fe 3.76 Å and Sb–Sb 3.76 Å.", "The strongest bonds, judged by their lengths, form layers, and the shortest contact between those is Sb–S at 2.99 Å. The longer bonds between the layers would make it count as three-dimensional if all were about 0.1 Å shorter, so calling it layered says little about how firmly the layers hold.", "Formation energy: −0.401 eV per atom, from ferromagnetic bcc Fe (space group Im-3m), rhombohedral Sb (space group R-3m) and orthorhombic S₈ (space group Fddd).", "Magnetism: antiferromagnetic, with no net moment. Spins are opposed in all of the Fe–Fe pairs at 3.76 Å. The moments within atomic spheres, whose radii are about 0.4 of each atom's shortest bond and so grow with it, are Fe ±3.50, S3 ±0.03 μB. r²SCAN searched the magnetic orders from 11 collinear starts, and its best with opposed spins was then relaxed in r²SCANh, as were parallel spins. In r²SCANh it lies 13.4 meV per Fe below them. In r²SCAN itself, the best order with opposed spins lies 30 meV per Fe below parallel spins.", "r²SCAN had relaxed the crystal to 22.35 Å³ per atom.", "Band gap (r²SCANh): 1.71 eV on the run's own k-mesh. The search for edges between its points didn't find this state of the orbitals again, so the gap may be smaller."], "on_the_method": {"caveats": ["The search for edges between its points didn't find this state of the orbitals again, so the gap may be smaller."]}}, "run_times": {"this_calculation": ["The learned potential PET-OMat, first guess at the structure, which DFT may not use (28 atoms): 8 s on 4 vCPUs (Intel Xeon).", "r²SCAN single point, 4 runs: from 11 s (28 atoms, 24 k-points, light settings) to 42 s (28 atoms, 20 k-points, spin-polarised) on 4 vCPUs, summing to 1.7 min.", "r²SCAN single point, 14 runs (spin-polarised): from 8 s (28 atoms, 24 k-points, light settings) to 38 s (56 atoms, 36 k-points) on 16 vCPUs, summing to 4.9 min.", "r²SCAN relaxation, 4 runs (spin-polarised): from 27 s (28 atoms, 72 k-points, 2 steps) to 75 s (56 atoms, 16 k-points, 8 steps) on 16 vCPUs (AMD EPYC), summing to 3.3 min.", "r²SCANh single point, 2 runs (56 atoms, spin-polarised): 33 s (2 k-points) and 83 s (4 k-points) on 32 vCPUs (AMD EPYC).", "r²SCANh single point (28 atoms, 4 k-points, spin-polarised): 43 s on 16 vCPUs (AMD EPYC).", "PBEsol+U single point, 4 runs (spin-polarised): from 13 s (28 atoms, 6 k-points) to 27 s (56 atoms, 4 k-points) on 4 vCPUs (AMD EPYC), summing to 76 s.", "PBEsol+U search for the lowest filling of the orbitals (56 atoms, 4 k-points, spin-polarised, light settings): 98 s on 16 vCPUs (AMD EPYC).", "PBEsol+U search for the lowest filling of the orbitals (28 atoms, 6 k-points, spin-polarised, light settings): 1.7 min on 4 vCPUs (AMD EPYC).", "r²SCANh single point (56 atoms, 2 k-points, spin-polarised): 22 min on 32 vCPUs (Intel Xeon).", "r²SCANh single point (28 atoms, 4 k-points, spin-polarised): 2.9 min on 16 vCPUs (AMD EPYC).", "r²SCANh relaxation (56 atoms, 2 k-points, spin-polarised, 7 steps): 4.3 min on 32 vCPUs (Intel Xeon).", "r²SCANh relaxation (28 atoms, 4 k-points, spin-polarised, 8 steps): 2.6 min on 16 vCPUs (Intel Xeon).", "r²SCAN single point with band energies, 3 runs (56 atoms, 36 k-points, spin-polarised): from 69 s (bands at 17 k-points) to 2.7 min (bands at 57 k-points) on 16 vCPUs (AMD EPYC), summing to 5.1 min.", "r²SCANh single point with band energies (56 atoms, 4 k-points, bands at 2 k-points, spin-polarised): 1.7 min on 32 vCPUs (AMD EPYC).", "Together these used 22 vCPU-hours."]}}